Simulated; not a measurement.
{"material": "amorphous Si₅₂Al₃₅B₁₃ oxide", "nominal_atomic_percent": {"Al": 12.68, "B": 4.71, "O": 63.77, "Si": 18.84}, "how_its_cells_were_made": "The learned potential PET-MAD-S 1.6 cooled 6 melts of about 101 atoms (starting temperature 4300 to 4500 K) at 120 K/ps, with its pressure corrected to DFT's, to 45% of their starting temperature, and then to 300 K in a few ps. VASP, in r²SCAN+rVV10 without spin, then relaxed each glass's atoms and volume at 0 K. Springs kept the hot anions from pairing. So fast a quench leaves more disorder than a real glass has, and the composition may really crystallise or unmix.", "cells": 6, "density": {"method": "The volume that VASP's r²SCAN+rVV10 gave after the learned potential's quench.", "known_error": "It was 4% from the measured density (root mean square) in 45 oxide glasses and dense films.", "g_per_cm3": 2.36}, "thermal_conductivity": {"method": "Calculated by the harmonic theory of Allen and Feldman, in r²SCAN+rVV10 without spin, by our plane-wave PAW DFT code. That relaxed each cell's atoms again at its volume, to 0.003 eV/Å, and found its force constants by perturbation theory, at 500 eV and Γ. They were interpolated to 4×4×4 wavevectors, with the long-ranged forces of the Born charges. A mode's diffusivity sums its couplings to the others by the heat flux, and we gave that sum's delta function a Gaussian's standard deviation of 1.5 to 1.6 meV, which is four spacings of the lower half of the modes. The modes have Bose–Einstein statistics, and the structure is frozen at every temperature. Anharmonicity, the long free paths of sound waves, any electrons' heat and a film's interfaces are left out.", "known_error": "It usually reads low, and it failed its check on films. For about 55 bulk oxide glasses at room temperature, it gave a median 0.8 of the measured value, and 0.65 to 1.1 for eight in ten. About a quarter of those were measured as diffusivities, which we multiplied by our own heat capacities. For 19 oxide and nitride films the median was 0.8 too, but that range was 0.5 to 1.6, and it predicted the changes between one laboratory's films no better than assuming none. In–Zn and In–Ga–Zn oxides read 0.45 to 0.75, and no oxide of Hf or Zr could be checked. Other temperatures are nearly unchecked, and the cold values can be much lower still, as Si₃N₄'s was at 100 K.", "numerical_tests": "In tests on three to fourteen oxide cells each, other k-points, a higher cutoff or HSE06 moved the value at 300 K by under 2%. Twice the atoms moved Al₂O₃'s by 2%, and SiO₂'s by −1 ± 8%. VASP's force constants, with our own sum, agreed within 3% in two cells.", "cautions": ["Some of these results are doubtful; see the notes after them."], "at_300_k_w_per_m_k": 0.88, "its_standard_error_over_the_cells": 0.02, "by_cell_at_300_k_w_per_m_k": {"1": 0.94, "2": 0.853, "3": 0.907, "4": 0.8, "5": 0.89, "6": 0.891}, "thermal_diffusivity_at_300_k_mm2_per_s": 0.485, "by_temperature_w_per_m_k": {"100 K": 0.419, "150 K": 0.594, "200 K": 0.72, "250 K": 0.811, "300 K": 0.88, "400 K": 0.974, "500 K": 1.03, "600 K": 1.07}, "notes_on_the_results": {"cautions": ["In cell 6, some interpolated modes away from Γ are imaginary, and are left out."]}}, "minimum_thermal_conductivity": {"method": "Cahill and Pohl's formula, for comparison, with the speeds of sound from Voigt's averages of VASP's r²SCAN+rVV10 elastic constants. For those a learned potential proposed how the ions follow a strain.", "known_error": "For about 75 oxides and nitrides, the value at 300 K was a median 1.0 times the measured one, and 0.7 to 1.6 for eight in ten. Such cells' Young's moduli average about a fifth under the measured ones, so the speeds are probably a tenth low.", "longitudinal_and_transverse_speeds_km_per_s": [6.25, 3.57], "at_300_k_w_per_m_k": 1.1, "at_high_temperature_w_per_m_k": 1.3}, "thermodynamics": {"method": "Our harmonic sums over the same r²SCAN+rVV10 modes of our DFT code, at constant volume.", "known_error": "They weren't checked against measurements. They leave out anharmonicity, expansion, the glass transition and the configurational entropy.", "heat_capacity_j_per_g_k": {"100 K": 0.266, "150 K": 0.425, "200 K": 0.56, "250 K": 0.674, "300 K": 0.769, "400 K": 0.912, "500 K": 1.01, "600 K": 1.08}, "vibrational_entropy_at_300_k_j_per_k_and_mole_of_atoms": 13.9, "zero_point_energy_mev_per_atom": 103.0}, "vibrations": {"method": "Our sums over the same harmonic r²SCAN+rVV10 modes and Allen–Feldman diffusivities of our DFT code, with the cells pooled. A participation ratio is 1 where all atoms share a mode's energy equally.", "known_error": "They weren't checked against measurements. In four cells of various glasses, VASP's wavenumbers agreed within about 5 cm⁻¹ (root mean square). So small a cell describes the lowest band poorly, and overstates a localised mode's participation ratio.", "columns": ["per cent of the modes", "their mean diffusivity in mm²/s", "per cent of the conductivity at 300 K", "their mean participation ratio at Γ", "per cent of the infrared intensity at Γ, by the Born charges of every cell"], "by_wavenumber_per_cm": {"0 to 100": [5.2, 0.896, 15.9, 0.46, 0.1], "100 to 200": [11.8, 0.678, 26.4, 0.48, 0.7], "200 to 300": [12.6, 0.563, 21.6, 0.46, 2.2], "300 to 400": [12.9, 0.436, 15.5, 0.46, 4.8], "400 to 500": [10.2, 0.331, 8.1, 0.43, 8.1], "500 to 600": [7.1, 0.274, 3.9, 0.34, 4.7], "600 to 700": [7.3, 0.293, 3.5, 0.31, 6.8], "700 to 800": [7.6, 0.267, 2.6, 0.3, 8.8], "800 to 900": [5.8, 0.163, 1.0, 0.19, 9.4], "900 to 1000": [3.6, 0.095, 0.3, 0.09, 8.4], "1000 to 1100": [6.2, 0.151, 0.5, 0.13, 19.4], "1100 to 1200": [5.8, 0.227, 0.6, 0.15, 13.1], "1200 to 1300": [1.8, 0.163, 0.1, 0.08, 4.4], "1300 to 1400": [0.7, 0.1, 0.0, 0.05, 2.5], "1400 to 1500": [0.9, 0.097, 0.0, 0.03, 4.7], "1500 to 1600": [0.4, 0.091, 0.0, 0.02, 1.6], "1600 to 1700": [0.1, 0.034, 0.0, 0.02, 0.3]}}, "dielectric_response": {"method": "Perturbation theory in r²SCAN+rVV10 by our DFT code, on a shifted 2×2×2 mesh, with the ions' part from the harmonic modes at Γ. One soft mode can dominate that part in a cell, so these are medians over every cell.", "known_error": "These weren't themselves checked against measurements. In 356 oxide cells both constants were a median 2% above those of a method in VASP, whose static constant erred by about 25% against measured oxides. That one was 1.6 to 1.8 times too high for five of nine films with much La or Zr, and only 0.4 to 0.6 of the four highest measured constants, those of Nb₂O₅, SrTa₂O₆, LaLuO₃ and a bismuth borate.", "electronic_dielectric_constant": 2.28, "static_dielectric_constant": 4.73, "mean_born_charges_e": {"Al": 2.68, "B": 2.18, "O": -1.63, "Si": 3.18}}, "run_times": ["r²SCAN+rVV10 relaxation, perturbation theory with a field and Allen–Feldman sums in our DFT code, 6 runs (97 to 102 atoms): 348 to 442 s each on 16 vCPUs (AMD EPYC)."]}